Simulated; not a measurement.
{"formula": "LaZnPO", "space_group": "P4/nmm", "property": "point defect", "of": {"defect": "C on P's site"}, "method": {"name": "HSE06 supercell at one k-point, with the atoms held where r²SCAN left them after a search in PBEsol, and corrected for its size", "program": "VASP 6.6.1, with our DFT code for the band gap and the permittivities, and pydefect 0.10.1 for the correction", "known_error": "Only two deep acceptors' levels were checked, which were 0.06 and 0.13 eV deeper than measured; it binds localised holes less deeply than our study in r²SCAN, by up to 2 eV in the widest gaps."}, "notes": ["Charges from +1 to −1 were calculated, in a supercell of 64 atoms whose images lie 11.4 Å apart. There, at one mean-value k-point, away from Γ, VASP relaxed eight defect structures with PBEsol, and then, with r²SCAN, the best at each charge that the defect held. A relaxation stops, often at its first step in the second functional, once it is predicted to gain under 4 meV more in the first or 8 meV in the second, and that gain is counted. One that runs out of steps may have up to 50 meV left. The size correction (after Kumagai and Oba) uses a static permittivity of 19 to 26 by axis.", "Only the nearest neighbours are listed, so longer bonds may be left out."], "caution": "Some of these results are doubtful; see the notes after them.", "structure": {"origin_choice": 2, "cell": {"a": 4.028, "c": 8.94}, "sites": [["La", "2c", 0.25, 0.25, 0.3608], ["Zn", "2a", 0.75, 0.25, 0], ["P", "2c", 0.25, 0.25, 0.8388], ["O", "2b", 0.75, 0.25, 0.5]], "relaxed_in": "r²SCAN", "starting_structure": "a calculated one from the Materials Project"}, "values": {"host_band_gap_eV": 1.43, "stable_charges": [0, -1], "further_charges_may_be_stable": true, "transition_levels": [{"charges": "0/-1", "above_valence_band_eV": 0.56, "below_conduction_band_eV": 0.87}]}, "ground_state": {"method": "r²SCAN", "program": "our DFT code", "energy_above_hull_meV_per_atom": 0, "magnetic_order": "none"}, "notes_on_the_results": {"notes": ["VASP then ran HSE06 on two of the defect's structures and on the perfect cell, with the atoms held. Those are the states that were stable in r²SCAN or might become so, and the hybrid hasn't tested any other charge. The valence-band top is the perfect cell's highest level, moved by r²SCAN's step from its k-point to the true top, and the gap of 1.4 eV is HSE06's by our DFT code.", "As the Fermi level rises through the gap, the defect's charge goes from 0 to −1. (0/−1) lies 0.56 eV above the valence-band top and 0.87 eV below the conduction-band bottom. No positive state was found to be stable in the gap (but no starting structure put a second hole into the first one's distortion).", "Counting from the valence-band top, the study from r²SCAN's energies, in the same gap, has (0/−1) at 0.47 eV. That study's energy at a charge of 0 isn't plain r²SCAN's, whose self-interaction tends to spread a carrier. The trapped hole's energy is taken from its orbital, as calculated in the same structure without that carrier.", "At a charge of −1, it has 4 Zn at 2.14 Å and 4 La at 3.43 Å, where P had 4 Zn at 2.48 Å and 4 La at 3.36 Å. At a charge of 0, with one unpaired electron and 62% of the atoms' spin on one C, it has 4 Zn at 2.10 Å, where P had 4 Zn at 2.48 Å and 4 La at 3.36 Å (of which 4 La are now 3.63 Å away), and lies 0.5 Å off the site.", "With self-interaction taken out, the study in r²SCAN traps a hole 0.47 eV from the valence-band top, at a charge of 0. Methods can differ by half an eV or more on such a carrier, even on one structure.", "Much of the conduction-band bottom lies on La, whose 4f levels r²SCAN misplaces, so the defect's levels are less sure than usual.", "The remaining notes are on the crystal's structure and ground state.", "At its size, the gap in r²SCAN is typically 20 to 40% too narrow, by our tests, and can be under half the real one."]}, "run_times": {"this_property": ["Our DFT code, r²SCAN single point (8 atoms, 64 k-points): 7 s on 4 vCPUs (AMD EPYC).", "Our DFT code, HSE06 single point with band energies (8 atoms, 147 k-points, bands at 2 k-points): 52 s on 16 vCPUs (AMD EPYC).", "Our DFT code, r²SCAN single point with band energies (8 atoms, 128 k-points, bands at 4 k-points): 7 s on 4 vCPUs (AMD EPYC).", "Our DFT code, r²SCAN DFPT Γ-point phonons, permittivity and Born charges with their ground state (8 atoms, 144 k-points, 486-point k-mesh for the density and further k-points of its own for the field's response): 33 s on 16 vCPUs (AMD EPYC).", "pydefect, finite-size charge corrections, 12 runs: 2 to 4 s each on 4 vCPUs, summing to 28 s.", "Its runs, timed or not, include those on the perfect crystal, and the semilocal search for the defect's structures."]}}